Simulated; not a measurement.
{"material": "amorphous SiO₂/largely crystalline HfO₂ with an oxide layer of 75% Ge and 25% Zr", "family": "dipole layers between amorphous silica and largely crystalline hafnia", "design": {"dopant": "Zr", "codopant": "Ge", "share": 75}, "added_cations_1e14_per_cm2": {"Ge": 5.44, "Zr": 1.81}, "method": "Learned potentials made this structure. NEP89 quenched the two films, and PET-MAD relaxed them, and then, with every mass set to 25 u, melted the middle of the stack at 5000 K, held it at 3200 K for 4.5 ps, cooled it to 1400 K in 9 ps and then to 100 K, and relaxed it. r²SCAN at 500 eV (PAW, Γ point, dipole correction) then relaxed it for up to 12 steps, towards 0.12 eV/Å. Atoms tagged 0 stayed where the potentials put them, and those tagged 2 moved as one body. The undoped stacks' and crystalline oxides' values were calculated beforehand in the DFT code, with the same PAW files. A threshold shift is the vacuum step of a blank, which is the same stack with a layer of HfO₂, less this stack's.", "check_against_measurements": "This method missed its check: for six elements, differences between mean shifts were 0.32 V off, where 0.25 was allowed and predicting no change gives 0.44. That supports a large change's direction, and not its size. The other quantities are unchecked. No measured shift was compared for Ge. No measured shift was compared for Zr.", "limits": "There is no silicon channel, gate metal or fixed charge, and the layer was put at the interface by hand. The potentials have no explicit long-range electrostatics. PET-MAD's energies favour large dipoles more than r²SCAN's do, so it probably exaggerates differences between layers. The slab's free faces can set its gap. The melt's height is fixed by an assumed volume for each oxide, which the added thickness mostly repeats.", "note": "This is one small glass. Its step scatters from glass to glass by 0.6 to 1.2 V, depending on the layer, so only the mean of many is a prediction. A state's shares are as the DFT code divides it among the atoms, and another division would give other shares.", "zero_of_the_shifts": "The blank only adds HfO₂ to HfO₂, which should shift nothing, yet its vacuum step lies 0.26 ± 0.05 V from that of the stack with no layer, for an unknown cause. So the zero of these shifts is unsure by about that much, and those from the blank were mostly more negative than the measured ones. This layer's mean shift is negative from the blank and positive from the stack with no layer, so the calculation doesn't show which way it moves a threshold.", "threshold_shift_of_all_cells_V": {"mean": -0.076, "standard_error": 0.07, "cells": 124, "mean_from_the_stack_with_no_layer": 0.179}, "r2SCAN": {"vacuum_step_hafnia_less_silica_eV": -0.387, "slab_gap_eV": 3.732, "highest_filled_state_shares": {"O": 0.95, "Si": 0.0, "Hf": 0.05, "Ge": 0.0, "Zr": 0.0}, "lowest_empty_state_shares": {"O": 0.6, "Si": 0.03, "Hf": 0.1, "Ge": 0.23, "Zr": 0.04}, "threshold_shift_V": -1.315, "largest_force_left_eV_per_angstrom": 0.077, "dopants": {"Ge": {"effective_coordination_number": 3.96, "oxygen_bond_angstrom": 1.751, "share_of_its_oxygens_on_Si": 0.24, "share_of_its_oxygens_on_Hf": 0.57}, "Zr": {"effective_coordination_number": 4.12, "oxygen_bond_angstrom": 2.018, "share_of_its_oxygens_on_Si": 0.38, "share_of_its_oxygens_on_Hf": 0.5}}, "Si_O_Si_bridges": 44, "oxygens_on_one_Si": 8, "O_O_bonds": 0}, "structure_from_the_learned_potentials": {"cell_angstrom": [10.5, 10.5, 29.0], "elements": "O O O O O Si Si Si Si O Si Si O O O O O O O O Si Si O O Si Si O O O O Si O O Si Si O O Si O O Si Si Si Si O Si O O O O O O Si Si O O O Si O O O O O Si O O O O O Si O O Hf O Hf Hf Hf Hf O O O O O O O O O O O Hf O O O O O O O O O O O O O O Hf Hf Hf O O O O O Hf Hf Hf O O O O O Hf Hf Hf Hf Hf Hf O Hf O Hf Hf O O O O O Hf Hf O O Hf O O O O Ge Ge O O Ge O Ge Ge O Zr O O O O O O O O Zr Ge O O O", "tags": "011010011110010011100101011000111100001111111011100001110000000000111001221111211121211221222121121212211212212121211212122122221122111121222112111111111111111111111111", "positions_angstrom": [[1.5, 6.109, 8.519], [9.774, 1.484, 11.98], [9.314, 9.463, 11.7], [9.453, 1.032, 5.192], [5.083, 9.797, 16.176], [4.208, 8.184, 6.197], [9.647, 2.476, 5.987], [0.18, 8.528, 11.458], [1.92, 10.293, 12.87], [3.884, 9.028, 10.35], [8.356, 4.453, 9.276], [3.072, 6.487, 8.385], [7.533, 4.379, 7.888], [9.0, 3.844, 12.501], [8.498, 3.562, 5.573], [2.8, 2.696, 7.511], [2.245, 1.597, 9.804], [0.938, 3.373, 11.296], [0.259, 7.42, 12.646], [9.347, 2.106, 7.55], [7.524, 4.675, 6.302], [9.862, 3.045, 11.418], [7.769, 8.031, 7.63], [2.164, 1.339, 12.429], [6.704, 9.218, 7.66], [0.056, 6.718, 8.837], [5.835, 7.151, 10.549], [3.265, 4.152, 5.427], [8.193, 6.123, 5.917], [9.105, 8.671, 5.39], [2.236, 2.384, 11.217], [5.894, 2.513, 12.529], [9.604, 0.417, 9.571], [6.478, 1.073, 12.049], [9.963, 10.041, 5.703], [0.976, 9.902, 5.184], [5.645, 8.907, 6.475], [2.952, 1.328, 8.376], [5.218, 0.381, 11.284], [0.615, 10.12, 13.802], [6.528, 5.877, 11.186], [4.272, 7.557, 10.914], [8.981, 0.408, 11.026], [4.723, 3.602, 12.475], [0.104, 7.823, 10.016], [2.338, 2.895, 5.954], [9.14, 3.205, 9.969], [3.446, 6.544, 9.963], [7.102, 4.751, 10.242], [3.351, 7.867, 7.55], [0.69, 3.065, 5.822], [9.98, 10.101, 7.325], [4.397, 5.188, 6.065], [4.903, 10.186, 9.841], [6.047, 9.312, 9.126], [5.452, 5.05, 12.141], [5.934, 4.643, 5.862], [2.359, 10.478, 5.799], [3.961, 5.355, 7.633], [3.424, 9.337, 5.377], [2.252, 0.192, 7.431], [2.692, 1.472, 5.204], [4.458, 0.77, 8.639], [8.807, 7.499, 6.524], [10.143, 7.243, 7.387], [4.354, 6.725, 5.45], [1.505, 9.452, 11.523], [9.458, 5.622, 9.286], [3.588, 3.271, 11.385], [9.003, 0.622, 8.107], [7.481, 0.161, 7.677], [9.639, 5.699, 14.319], [3.83, 5.052, 23.387], [4.98, 3.301, 23.812], [7.738, 8.671, 19.666], [8.155, 4.509, 16.197], [10.253, 6.89, 17.696], [2.457, 8.697, 19.7], [10.23, 3.311, 23.816], [1.027, 1.491, 17.928], [7.086, 4.615, 17.847], [1.496, 3.384, 20.1], [2.538, 3.308, 23.763], [9.961, 3.94, 16.872], [5.301, 5.052, 21.998], [1.048, 8.539, 18.205], [6.795, 6.827, 20.138], [5.3, 8.554, 21.996], [10.227, 10.31, 23.811], [5.311, 3.458, 18.397], [7.785, 10.308, 23.762], [7.827, 8.558, 21.804], [5.301, 1.555, 21.993], [9.196, 9.92, 20.079], [2.535, 10.305, 23.759], [8.932, 1.199, 17.972], [7.885, 10.377, 15.865], [2.579, 1.56, 21.804], [3.692, 2.361, 18.519], [2.578, 8.559, 21.799], [6.077, 1.33, 17.821], [4.977, 10.304, 23.809], [4.975, 6.802, 23.811], [7.063, 4.934, 14.431], [7.512, 8.338, 16.14], [1.166, 10.31, 22.286], [2.337, 1.584, 19.602], [7.828, 5.056, 21.806], [10.226, 6.807, 23.812], [2.432, 9.545, 16.176], [7.784, 6.811, 23.762], [6.568, 8.536, 17.911], [6.419, 3.304, 22.286], [10.222, 10.276, 18.532], [1.169, 3.311, 22.288], [4.235, 4.971, 19.14], [3.847, 1.514, 15.008], [7.83, 1.56, 21.805], [6.335, 9.99, 20.01], [7.787, 3.308, 23.763], [2.601, 7.611, 16.702], [3.828, 8.553, 23.384], [9.078, 8.557, 23.39], [7.702, 5.156, 19.735], [6.415, 6.804, 22.287], [9.081, 5.057, 23.39], [2.534, 6.809, 23.755], [3.833, 1.554, 23.387], [1.223, 10.353, 20.087], [2.376, 5.127, 19.545], [6.416, 10.306, 22.286], [0.05, 8.559, 22.0], [4.818, 3.895, 16.457], [6.52, 3.511, 20.104], [9.089, 8.658, 17.837], [1.948, 3.37, 15.906], [9.082, 1.56, 23.391], [5.171, 9.971, 18.264], [0.051, 1.563, 22.0], [2.579, 5.054, 21.802], [1.164, 6.808, 22.283], [9.44, 5.982, 19.23], [10.165, 1.575, 15.356], [0.05, 5.058, 21.998], [8.552, 6.573, 16.537], [8.332, 5.234, 13.274], [10.252, 7.371, 14.317], [6.292, 7.549, 14.828], [7.407, 0.476, 13.22], [7.586, 1.291, 16.909], [4.16, 7.302, 12.506], [3.628, 3.161, 15.472], [3.696, 10.289, 15.247], [3.787, 8.143, 18.298], [9.237, 0.226, 14.218], [0.726, 7.303, 15.742], [7.572, 2.644, 15.854], [3.644, 6.627, 15.394], [7.714, 6.421, 12.162], [4.06, 4.054, 13.911], [3.285, 9.789, 13.598], [7.516, 1.029, 10.78], [9.044, 8.612, 14.613], [5.003, 6.324, 14.071], [0.508, 2.554, 16.549], [1.67, 6.868, 20.241], [1.676, 5.987, 17.794], [3.645, 10.407, 19.507]]}, "structure_after_r2SCAN": {"cell_angstrom": [10.5, 10.5, 29.0], "elements": "O O O O O Si Si Si Si O Si Si O O O O O O O O Si Si O O Si Si O O O O Si O O Si Si O O Si O O Si Si Si Si O Si O O O O O O Si Si O O O Si O O O O O Si O O O O O Si O O Hf O Hf Hf Hf Hf O O O O O O O O O O O Hf O O O O O O O O O O O O O O Hf Hf Hf O O O O O Hf Hf Hf O O O O O Hf Hf Hf Hf Hf Hf O Hf O Hf Hf O O O O O Hf Hf O O Hf O O O O Ge Ge O O Ge O Ge Ge O Zr O O O O O O O O Zr Ge O O O", "tags": "011010011110010011100101011000111100001111111011100001110000000000111001221111211121211221222121121212211212212121211212122122221122111121222112111111111111111111111111", "positions_angstrom": [[1.5, 6.109, 8.519], [9.514, 1.549, 12.02], [9.089, 9.48, 11.59], [9.453, 1.032, 5.192], [4.922, 9.862, 16.103], [4.208, 8.184, 6.197], [9.647, 2.476, 5.987], [-0.022, 8.574, 11.48], [1.623, 10.412, 12.936], [3.697, 9.07, 10.281], [8.19, 4.63, 9.331], [3.072, 6.487, 8.385], [7.533, 4.379, 7.888], [9.061, 3.954, 12.715], [8.498, 3.562, 5.573], [2.8, 2.696, 7.511], [2.228, 1.596, 9.798], [0.721, 3.356, 11.149], [-0.038, 7.557, 12.744], [9.347, 2.106, 7.55], [7.524, 4.675, 6.302], [9.662, 3.118, 11.491], [7.769, 8.031, 7.63], [1.928, 1.433, 12.434], [6.704, 9.218, 7.66], [0.048, 6.722, 8.851], [5.684, 7.473, 10.982], [3.265, 4.152, 5.427], [8.193, 6.123, 5.917], [9.105, 8.671, 5.39], [2.066, 2.428, 11.181], [5.683, 2.622, 12.393], [9.529, 0.533, 9.601], [6.27, 1.153, 11.997], [9.963, 10.041, 5.703], [0.976, 9.902, 5.184], [5.645, 8.907, 6.475], [2.952, 1.328, 8.376], [5.06, 0.349, 11.282], [0.3, 10.276, 13.854], [6.389, 6.086, 11.294], [4.048, 7.647, 10.992], [8.801, 0.463, 11.014], [4.531, 3.742, 12.448], [0.066, 7.81, 10.054], [2.338, 2.895, 5.954], [8.747, 3.356, 10.169], [3.526, 6.536, 9.934], [6.876, 5.211, 10.064], [3.351, 7.867, 7.55], [0.69, 3.065, 5.822], [9.98, 10.101, 7.325], [4.397, 5.188, 6.065], [4.822, 10.152, 9.823], [5.979, 9.274, 9.108], [5.292, 5.178, 12.144], [5.934, 4.643, 5.862], [2.359, 10.478, 5.799], [3.961, 5.355, 7.633], [3.424, 9.337, 5.377], [2.252, 0.192, 7.431], [2.692, 1.472, 5.204], [4.458, 0.77, 8.639], [8.807, 7.499, 6.524], [10.143, 7.243, 7.387], [4.354, 6.725, 5.45], [1.278, 9.529, 11.601], [9.452, 5.622, 9.288], [3.361, 3.391, 11.394], [9.003, 0.622, 8.107], [7.481, 0.161, 7.677], [9.364, 5.94, 14.508], [3.263, 5.433, 23.463], [4.413, 3.682, 23.888], [7.238, 9.005, 19.738], [7.771, 4.806, 16.304], [9.738, 7.314, 17.763], [1.935, 9.068, 19.781], [9.663, 3.692, 23.892], [0.586, 1.814, 17.987], [6.617, 4.942, 17.918], [0.976, 3.74, 20.151], [1.971, 3.69, 23.838], [9.598, 4.198, 16.871], [4.734, 5.433, 22.074], [0.587, 8.955, 18.243], [6.27, 7.176, 20.216], [4.732, 8.935, 22.071], [9.66, 10.691, 23.886], [4.785, 3.865, 18.458], [7.218, 10.689, 23.837], [7.26, 8.939, 21.88], [4.734, 1.936, 22.069], [8.655, 10.302, 20.174], [1.968, 10.687, 23.834], [8.434, 1.562, 18.043], [7.52, 10.659, 15.912], [2.012, 1.942, 21.879], [3.244, 2.678, 18.586], [2.01, 8.94, 21.874], [5.559, 1.546, 17.783], [4.41, 10.686, 23.884], [4.408, 7.184, 23.886], [6.859, 5.035, 14.446], [6.917, 8.662, 16.136], [0.598, 10.692, 22.361], [1.862, 1.941, 19.676], [7.261, 5.438, 21.882], [9.659, 7.188, 23.888], [2.292, 9.938, 16.364], [7.216, 7.192, 23.837], [6.104, 8.801, 17.986], [5.852, 3.686, 22.362], [9.7, 10.651, 18.639], [0.602, 3.692, 22.363], [3.666, 5.334, 19.166], [3.784, 1.696, 15.035], [7.263, 1.941, 21.881], [5.792, 10.305, 20.039], [7.22, 3.689, 23.838], [2.152, 7.943, 16.799], [3.261, 8.935, 23.46], [8.511, 8.938, 23.465], [7.186, 5.516, 19.815], [5.848, 7.185, 22.362], [8.514, 5.438, 23.466], [1.967, 7.19, 23.83], [3.266, 1.935, 23.462], [0.705, 10.737, 20.17], [1.813, 5.503, 19.634], [5.849, 10.687, 22.362], [-0.517, 8.94, 22.075], [4.342, 4.234, 16.466], [5.947, 3.894, 20.167], [8.594, 9.034, 17.938], [1.599, 3.432, 15.759], [8.515, 1.941, 23.466], [4.675, 10.233, 18.334], [-0.516, 1.944, 22.075], [2.012, 5.435, 21.877], [0.597, 7.189, 22.358], [8.913, 6.348, 19.264], [9.79, 1.783, 15.418], [-0.518, 5.44, 22.073], [8.073, 6.917, 16.593], [8.2, 5.302, 13.386], [9.846, 7.644, 14.384], [5.878, 7.628, 14.783], [7.152, 0.61, 13.219], [7.11, 1.573, 16.943], [3.634, 7.335, 12.517], [3.316, 3.309, 15.456], [3.517, 10.476, 15.263], [3.299, 8.427, 18.436], [8.908, 0.428, 14.298], [0.286, 7.773, 15.832], [7.137, 2.955, 15.937], [3.176, 6.961, 15.449], [7.703, 6.43, 12.172], [3.837, 4.178, 13.884], [2.986, 9.914, 13.679], [7.328, 1.046, 10.743], [8.579, 8.841, 14.61], [4.494, 6.469, 14.139], [0.133, 2.811, 16.562], [1.086, 7.25, 20.306], [1.165, 6.371, 17.866], [3.14, 10.741, 19.565]]}, "run_times": ["melt and quench of 2 cells with the learned potential PET-MAD, 64 runs (168 atoms): 2,061 to 5,232 s each on 4 vCPUs (AMD EPYC, Intel Xeon).", "r²SCAN relaxation, 128 runs (168 atoms): 105 to 713 s each on 16 vCPUs (AMD EPYC, Intel Xeon).", "HSE06 single point, 3 runs (168 atoms): 410 to 518 s each on 16 vCPUs (AMD EPYC)."]}